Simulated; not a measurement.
{"formula": "TiCuSn4", "space_group": "P4/mcc", "property": "Mössbauer parameters", "of": {"nucleus": "119Sn"}, "method": {"name": "r²SCAN", "program": "dft", "known_error": "In our tests its isomer shifts missed 27 measured ones by 0.12 mm/s on average, and its splittings were typically a quarter off, and too large for tin(II)."}, "notes": ["The parameters are for atoms at rest. Velocities are for the γ ray of 23.87 keV. The splitting has the sign of eQVzz, for the excited level's tabulated quadrupole moment Q of −132 mb (Stone, IAEA, INDC(NDS)-0833, 2021).", "The hyperfine field rests on the calculated magnetic order, leaves out its orbital and dipolar parts, and isn't given as a value. At Sb in Pd₂MnSb it was 15% too large (Phys. Rev. C 13, OSTI 7362589).", "The isomer shift is against CaSnO₃ or SnO₂, from the density at the nucleus by a straight line that is fitted to the measured shifts of 27 sites. How well it ranks similar crystals hasn't been tested.", "Spin–orbit coupling is left out, which can move the gradients at and beside Sn. In our tests it moved some heavy elements' by next to nothing, and Bi's in Bi₂Se₃ by over half.", "The gradients are those of the magnetic state, whose order, uneven filling of the orbitals or slight distortion can give a site a gradient or an asymmetry that the structure's symmetry forbids.", "The remaining notes are on the crystal's structure and ground state.", "r²SCAN puts grey tin, the reference for Sn, about 0.1 eV per atom too far below white tin, the metal (against the real difference in Mehl et al., arXiv:2010.07168). So a metal's formation energy can be about 0.1 eV too high for each Sn atom, as our fit to measured intermetallics also finds, with a wide scatter. That changes its energy above the hull only where elemental Sn is a competing phase.", "r²SCAN can give a metal moments that are too large, or that the real one lacks, and can choose the wrong order."], "values": {"sites": {"Sn": {"isomer_shift_mm_per_s": 2.36, "quadrupole_splitting_mm_per_s": 1.49, "Vzz_1e21_V_per_m2": -17.7, "asymmetry": 0.28, "Vzz_axis": "at right angles to c", "contact_hyperfine_field_T": null}}}, "structure": {"cell": {"a": 6.799, "c": 5.516}, "sites": [["Ti", "2a", 0, 0, 0.25], ["Cu", "2c", 0.5, 0.5, 0.25], ["Sn", "8m", 0.1623, 0.3432, 0]], "relaxed_in": "r²SCAN", "starting_structure": "a calculated one from the Alexandria database"}, "ground_state": {"method": "r²SCAN", "program": "dft", "energy_above_hull_meV_per_atom": 147, "magnetic_order": "ferromagnetic"}, "notes_on_the_results": {"notes": ["At Sn the calculation gives a contact hyperfine field of −11.6 T, counted as positive along the crystal's net spin moment.", "By Löwdin's projections, Sn's valence shell holds 1.58 s and 2.63 p electrons, of which the p orbital along the axis of Vzz holds 1.02 electrons, and the two across it 0.80 each on average. These counts move charge from anions to cations, so they compare only between sites with like neighbours, and to about 0.03 electron. In our tests such counts followed large changes of a gradient, but not always those of about 10%. In a few test crystals an s electron was worth about +3.6 mm/s of shift, and a p electron −0.4."]}, "run_times": {"this_property": ["r²SCAN single point with electric field gradients, 2 runs (12 atoms, spin-polarised): 29 s (350 k-points) and 41 s (768 k-points) on 16 vCPUs (AMD EPYC).", "r²SCAN single point (12 atoms, 384 k-points, spin-polarised): 43 s on 16 vCPUs (AMD EPYC).", "Together these used 30 vCPU-minutes."]}}